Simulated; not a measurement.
{"formula": "LiZr2(PO4)3", "space_group": "P2_1/c", "property": "refractive index and optical absorption", "method": {"name": "r²SCAN by independent particles, moved to HSE06's gap, without excitons, local fields, phonons or spin–orbit coupling", "program": "dft", "known_error": "In our tests on 54 crystals with direct gaps over 1.2 eV, it missed the refractive index measured below the gap by 3% on average, while Abbe numbers were about a quarter too high, and absorption near the edge was often only half the measured."}, "notes": ["The onsets share the error of HSE06's gap. In our tests on 19 crystals other than halides to which it gave over 6 eV, HSE06 missed the measured gap, mostly an edge of absorption, by 0.65 eV on average, and was usually too narrow.", "The remaining notes are on the crystal's structure and ground state.", "The gap in r²SCAN is typically 20 to 30% too narrow, by our tests."], "structure": {"cell": {"a": 8.859, "b": 8.975, "c": 15.15, "beta": 124.95}, "sites": [["Li", "4e", 0.0307, 0.2239, 0.322], ["Zr", "4e", 0.144, 0.5455, 0.3896], ["Zr", "4e", 0.3711, 0.5255, 0.122], ["P", "4e", 0.0305, 0.0995, 0.6452], ["P", "4e", 0.2435, 0.6228, 0.6467], ["P", "4e", 0.453, 0.2493, 0.9881], ["O", "4e", -0.0006, 0.2475, 0.1803], ["O", "4e", 0.0571, 0.52, 0.2269], ["O", "4e", 0.0823, 0.5963, 0.6573], ["O", "4e", 0.1395, 0.5577, 0.9647], ["O", "4e", 0.1784, 0.5841, 0.5309], ["O", "4e", 0.202, 0.1062, 0.6451], ["O", "4e", 0.2668, 0.1656, 0.9206], ["O", "4e", 0.294, 0.7125, 0.1691], ["O", "4e", 0.3907, 0.6376, 0.4432], ["O", "4e", 0.4048, 0.5224, 0.7247], ["O", "4e", 0.4443, 0.1445, 0.5632], ["O", "4e", 0.4822, 0.1694, 0.4109]], "relaxed_in": "r²SCAN", "starting_structure": "a measured one from the Crystallography Open Database"}, "values": {"refractive_index_at_long_wavelengths": 1.67, "electronic_permittivity": 2.77, "refractive_index_at_589_nm": 1.68, "birefringence_at_long_wavelengths": 0.004, "birefringence_at_589_nm": 0.005, "abbe_number": 49, "onset_of_direct_absorption_at_1_per_μm_eV": 6.38, "onset_above_band_gap_eV": 0.08, "onset_of_direct_absorption_at_10_per_μm_eV": 6.59, "direct_absorption_at_589_nm_per_μm": 0, "efficiency_of_an_ideal_solar_cell_0.5_μm_thick_by_direct_absorption_percent": 0.0}, "ground_state": {"method": "r²SCAN", "program": "dft", "energy_above_hull_meV_per_atom": 0, "magnetic_order": "none"}, "notes_on_the_results": {"notes": ["Every transition is moved up by 1.22 eV, which makes the least direct gap 6.29 eV, as in HSE06. That is also its band gap.", "The transition across r²SCAN's least direct gap, at Γ, is forbidden or nearly so: its Kane energy 2|p|²/m is under 0.01 eV. The first transition at that point whose mean Kane energy is 1 eV or more lies 0.53 eV higher.", "Some polarisation reaches 1 per μm at 6.36 eV, and at 6.46 eV all of them do, a spread of 0.10 eV. The first polarisation lies along a and the last nearly perpendicular to the ab plane, 81° apart.", "Up to 13 eV, the mean ε₂, smoothed by 0.1 eV, has peaks of 4.0 at 7.4 eV, 2.6 at 11.2 eV and 2.9 at 12.5 eV."]}, "run_times": {"this_property": ["HSE06 single point with band energies (72 atoms, 8 k-points, bands at 4 k-points): 40 s on 32 vCPUs (AMD EPYC).", "r²SCAN single point with independent-particle optics (72 atoms, 24 k-points, 12-point k-mesh for the optics, 479 bands, k·p interpolation between the k-points): 92 s on 16 vCPUs (AMD EPYC).", "r²SCAN single point with independent-particle optics (72 atoms, 24 k-points, 1 k-point for the optics, 173 empty bands): 56 s on 16 vCPUs (AMD EPYC).", "Together these used 61 vCPU-minutes."]}}